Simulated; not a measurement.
{"formula": "CoSbSe", "space_group": "Pmn2_1", "property": "relaxed structure and formation energy", "method": {"name": "r²SCAN", "program": "dft", "known_error": "On compounds other than oxides and halides in our tests, it missed measured formation enthalpies by 0.06 eV per atom and volumes by 1.6% on average. Its competing phases and elements may have used one too. Put on one zero, their energies agreed within 0.13 meV per atom in nine of ten, but about one magnetic run in fifty ended in another state."}, "notes": ["A learned potential took the relaxation's first steps, and DFT finished it. No distortion of lower symmetry was looked for, except any that an order of spins or orbitals brings, so the crystal may be unstable against one.", "The values with spin–orbit coupling rest on a further run, with no atom moved. All the others leave it out.", "The hull is built from a list of measured and predicted phases of these elements, in the same method. Most of those were relaxed by a learned potential and then loosely by DFT, which in a few left the potential's cell as it was.", "In our tests the cohesive energies of 22 transition metals missed by 0.4 eV per atom on average, and a compound carries its elements' errors in proportion.", "The states at the Fermi level are averaged over about 0.1 eV."], "structure": {"cell": {"a": 3.717, "b": 5.009, "c": 5.981}, "sites": [["Co", "2a", 0, 0.2342, 0], ["Sb", "2a", 0, 0.4699, 0.3668], ["Se", "2a", 0, 0.0393, 0.6338]], "relaxed_in": "r²SCAN", "before_relaxation": {"source": "a calculated one from the Open Quantum Materials Database", "space_group": "Pmn2_1", "cell": {"a": 3.723, "b": 5.036, "c": 5.999}, "sites": [["Co", "2a", 0, 0.2317, 0], ["Sb", "2a", 0, 0.4713, 0.3651], ["Se", "2a", 0, 0.0372, 0.6362]]}}, "values": {"formation_energy_eV_per_atom": -0.3, "energy_above_hull_meV_per_atom": 0, "cohesive_energy_eV_per_atom": 3.57, "band_gap_eV": 0.0, "states_at_fermi_level_per_eV_per_atom": 0.11, "unenhanced_sommerfeld_coefficient_mJ_per_K2_per_mol_of_atoms": 0.27, "density_g_per_cm3": 7.74, "volume_Å3_per_atom": 18.56, "magnetic_order": "none", "formation_energy_with_spin_orbit_eV_per_atom": -0.298, "band_gap_with_spin_orbit_eV": 0.0, "states_at_fermi_level_with_spin_orbit_per_eV_per_atom": 0.11, "dimensions_of_bonding": 3, "is_polar": true, "nearest_neighbours_Å": {"Co–Se": 2.4, "Co–Sb": 2.49}, "neighbours": {"Co": "3 Se (1 at 2.40 and 2 at 2.44 Å) and 3 Sb (1 at 2.49 and 2 at 2.51 Å)", "Sb": "3 Co (1 at 2.49 and 2 at 2.51 Å) and 1 Se at 2.68 Å [1 more Se at 3.27 Å]", "Se": "3 Co (1 at 2.40 and 2 at 2.44 Å) and 1 Sb at 2.68 Å [SeCo₃Sb tetrahedron, angles 99 to 122°]"}, "shortest_distances_of_other_pairs_Å": {"Sb–Sb": 3.53, "Co–Co": 3.72}, "lowest_mixture_of_other_formulas": [{"formula": "Co3Se4", "space_group": "Fd-3m", "share_of_atoms": 0.533, "formation_energy_eV_per_atom": -0.339, "structure_is_from": "the Materials Project"}, {"formula": "CoSb3", "space_group": "Im-3", "share_of_atoms": 0.419, "formation_energy_eV_per_atom": -0.142, "structure_is_from": "the Materials Project"}, {"formula": "Sb2Se3", "space_group": "Pnma", "share_of_atoms": 0.048, "formation_energy_eV_per_atom": -0.287, "structure_is_from": "the Materials Project"}], "energy_above_that_mixture_meV_per_atom": -46}, "measured": ["Measured on CoSbSe (marcasite type, Pnnm): density 7.68 g/cm³ (298 K, X-ray density)."], "notes_on_the_results": {"notes": ["Through its 3 Se, Co shares corners with 6 Co (Co–Se–Co 99 to 122°). That count leaves out Sb.", "The formation energy is relative to ferromagnetic fcc Co (lower in r²SCAN than its usual form), rhombohedral Sb and trigonal Se.", "Another structure of this formula, one built by analogy with a form of FeSbSe, in space group P2_1/c, lies 8 meV per atom above the crystal.", "The relaxed crystal is itself among the listed phases, one built by analogy with a form of CoSbS.", "No lower state came from starting with parallel or opposed spins.", "It has no gap, as the valence and conduction bands overlap, by at least 0.27 eV.", "With spin–orbit coupling it has no gap, as the valence and conduction bands overlap by at least 0.29 eV. Without it there is none, as they overlap by at least 0.27 eV. The two overlaps come from different k-points, so a change in them needn't all be the coupling's."]}, "run_times": {"relaxation_and_ground_state": ["The learned potential PET-OMat, first guess at the structure, which DFT may not use (6 atoms): 8 s on 4 vCPUs (AMD EPYC).", "r²SCAN single point, 11 runs: from 7 s (6 atoms, 72 k-points, spin-polarised) to 38 s (12 atoms, 120 k-points, spin-polarised, light settings) on 4 vCPUs (AMD EPYC), summing to 4.0 min.", "r²SCAN single point (12 atoms, 144 k-points, spin-polarised, light settings): 11 s on 16 vCPUs (AMD EPYC).", "r²SCAN relaxation (6 atoms, 320 k-points, 6 steps): 17 s on 4 vCPUs (AMD EPYC).", "r²SCAN relaxation, 2 runs (12 atoms, 144 k-points, spin-polarised): 39 s (7 steps) and 45 s (8 steps) on 16 vCPUs (AMD EPYC).", "r²SCAN single point with band energies, 2 runs (6 atoms, 400 k-points): 13 s (bands at 345 k-points) and 27 s (bands at 1,037 k-points) on 16 vCPUs (AMD EPYC).", "r²SCAN single point with band energies, 2 runs (6 atoms, 400 k-points): 10 s (bands at 7 k-points) and 13 s (bands at 11 k-points) on 4 vCPUs (AMD EPYC).", "r²SCAN single point with density of states (6 atoms, 192 k-points, 1,536-point k-mesh for the density of states): 12 s on 4 vCPUs (AMD EPYC).", "r²SCAN+SOC single point with density of states (6 atoms, 192 k-points, 1,536-point k-mesh for the density of states): 21 s on 16 vCPUs (AMD EPYC).", "r²SCAN+SOC single point with band energies (6 atoms, 192 k-points, bands at 14 k-points): 31 s on 4 vCPUs (AMD EPYC).", "Together these used 64 vCPU-minutes."]}}